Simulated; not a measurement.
{"formula": "SrBiPtO6", "space_group": "P312", "property": "optical response and colour of a metal", "method": {"name": "r²SCAN", "program": "dft", "known_error": "In our tests on 21 metals, its reflectance near 633 nm missed the measured one by 4 percentage points in the median, but by 19 to 28 in copper, TiN and AuAl₂, and in an earlier test by 38 in VN."}, "notes": ["The spectrum is that of independent particles, without local fields or spin–orbit coupling. The free electrons' damping isn't calculated, but taken as 0.1 eV. The transitions between bands are smeared by 0.1 eV, and their lifetimes, which would smooth peaks and dips, are left out.", "A reflectance is a flat surface's at normal incidence, and the colour is that of its mirror reflection in daylight. They and ε are means over polarisations. The film is free-standing and has that mean ε, and the sunlight is AM1.5G. The sphere is far smaller than the wavelength, and a value for a range is a mean over photon energy. The dip is the lowest clear local minimum from 390 to 750 nm, and its place is only rough.", "These are the figures of the magnetic order that is given, and can change much with that order. The plasma energy and colour can be far off if the moments are false.", "The lowest plasmon is taken as the first energy at which ε₁ rises through zero with an ε₂ under 2, or under 5 if that zero is sharp. The strongest peak of energy loss can lie far higher.", "The remaining notes are on the crystal's structure and ground state.", "Without a U, r²SCAN can turn an insulating oxide or halide with moments into a metal.", "The magnetic orders were compared without spin–orbit coupling, which is strong on Pt, and can change which is lowest.", "r²SCAN can give a metal moments that are too large, or that the real one lacks, and can choose the wrong order."], "caution": "The crystal's structure or ground state is in some doubt; see the notes after the results.", "values": {"unscreened_plasma_energy_of_free_electrons_eV": 1.3, "least_unscreened_plasma_energy_over_polarisations_eV": 0.88, "polarisation_of_plasmon_and_onset": "across c", "lowest_plasmon_eV": 0.87, "interband_onset_eV": null, "width_of_clear_window_above_plasmon_eV": 0.07, "reflectance_percent": {"450 nm": 18, "550 nm": 17, "633 nm": 13, "650 nm": 13}, "permittivity_at_633_nm": {"ε1": 4.6, "ε2": 0.52}, "dip_in_reflectance": {"wavelength_nm": 420, "reflectance_percent": 13}, "interband_ε2": {"0.5 eV": 5.5, "0.75 eV": 1.0, "1 eV": 1.7, "1.25 eV": 2.2, "1.5 eV": 0.77, "2 eV": 0.49, "3 eV": 1.4, "5 eV": 6.0}, "colour_CIELAB": {"L*": 49, "a*": -10, "b*": -2, "C*": 10}, "sunlight_absorbed_by_an_opaque_piece_percent": 82, "daylight_through_a_10_nm_film_percent": 83, "width_of_hyperbolic_range_eV": 0.17, "absorption_of_a_small_sphere_in_water_um2_per_um3": {"400 to 700 nm": 6.2, "700 to 1350 nm": 4.6}, "mean_interband_ε2_from_800_to_2500_nm": 1.9}, "structure": {"cell": {"a": 5.427, "c": 5.317}, "sites": [["Sr", "1a", 0, 0, 0], ["Bi", "1d", "1/3", "2/3", 0.5], ["Pt", "1f", "2/3", "1/3", 0.5], ["O", "6l", 0.3767, 0.0229, 0.7074]], "relaxed_in": "r²SCAN", "starting_structure": "a calculated one from the Alexandria database"}, "ground_state": {"method": "r²SCAN", "program": "dft", "energy_above_hull_meV_per_atom": 53, "magnetic_order": "ferromagnetic"}, "notes_on_the_results": {"notes": ["The free electrons' plasma energy is 1.30 eV (1.5 across c and 0.9 along c). The plasmon is given for light polarised across c, where the crystal conducts best. With the transitions between bands, the lowest plasmon lies at 0.87 eV, where that polarisation's ε₁ rises through zero and ε₂, with the free electrons' part, is 0.91. By axis, the lowest plasmons are: 0.87 eV across c and 0.58 eV along c.", "Up to 8 eV, the mean ε₂ of the transitions between bands has local peaks of 2.5 at 1.2 eV, 3.6 at 2.6 eV, 6.1 at 5.1 eV and 6.5 at 5.9 eV. For light polarised across c, the ε₂ of the transitions between bands is already over 1 at 0.3 eV, the lowest energy that is looked at, so no onset is given. But it falls under 1 higher up. Counting only energies below 5 eV, it stays there longest from 1.43 eV, and that stretch ends at 2.30 eV. It stays under 1 from the plasmon up to 0.94 eV, which is a clear window of 0.07 eV, less than the transitions are smeared by.", "At 633 nm, depending on the polarisation, it reflects 16% across c and 9% along c, a contrast of 7 points.", "Between 0.5 and 5 eV, a small sphere of it in water absorbs with its most prominent peak at 0.76 eV, where its cross-section for each volume is 32 μm² per μm³ and ε is −3.3 + 1.7i for the polarisation that absorbs most. The sphere's plasmon needs ε₁ near −3.5 and a small ε₂.", "From 0.66 eV to 0.83 eV the crystal is hyperbolic: ε₁ is negative for one polarisation and positive for another, and in both larger in size than ε₂. The loss matters least at 0.76 eV, where ε is −3.3 + 1.7i across c and 2.5 + 0.62i along c. Its lower end is set by the positive ε₁, and just beyond it ε is 1.0 + 1.2i along c. Its upper end is set by the negative ε₁, and just beyond it ε is −0.83 + 0.94i across c.", "The remaining notes are on the crystal's structure and ground state.", "The Pt ions lie on a symmetry axis and, by a rough count from the net moment, may have their d level partly filled. Uniform strains that split it led to no clearly lower state, but no run started from a Jahn–Teller distortion that alternates from ion to ion. So r²SCAN could have missed a gap that needs such a distortion, or an order of the orbitals or charges.", "Spin–orbit coupling takes the ground state's density of states at the Fermi level from 0.43 to 0.57 per eV per atom."]}, "run_times": {"this_property": ["r²SCAN single point with independent-particle optics (9 atoms, 768 k-points, 52 empty bands, spin-polarised): 14 min on 16 vCPUs (AMD EPYC)."]}}